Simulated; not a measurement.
{"series": "the core lines of amorphous Al₂O₃ on amorphous InGaZnO₄ and of stacks made from the same glass, by the channel's share of In among In and Ga", "what_changes": "the channel's share of In among In and Ga, and with it the glass's own bonds and built-in field, as it rearranged when its cations were replaced. So a change between members is partly an accident of this small cell, and needn't have the sign of the mean over a film", "about": "These values are gathered from the members' own records, and the series may have further members that aren't given here. A pair of members is compared in the methods that have both. The methods disagree on it if two put it in opposite orders, each by more than any stated margin, and it's otherwise too close to tell if one is within that margin. Signs are counted likewise. A percentage is null where the mean size is within the margin. Agreement between methods doesn't show that they're right.", "quantities": [{"quantity": "the mean Ga 2p binding energy from the valence edge of the first layer, less that of gaseous GaCl₃ from the vacuum, in eV, in layer 1", "methods_and_checks": [{"for": ["25% (amorphous InGa₃Zn₂O₈, in a stack of amorphous Al₂O₃ on amorphous InGa₃Zn₂O₈)"], "about": "XPS binding energies by ΔSCF in VASP 6.6.1, with plane waves to 420 eV and PAW potentials, in the screened hybrid HSE06, the meta-GGA r²SCAN and the GGA PBEsol, each self-consistent. A binding energy is the total energy with one core electron taken from one atom, less the ground state's, with the atoms held. The valence electrons relax about the hole. The hole is spherical and has no spin, and the other core electrons are frozen, so there are no multiplets, spin–orbit splittings, satellites or widths. The structures were relaxed beforehand in our DFT code's HSE06. The runs have the one k-point (¼, ¼, ¼). The electron leaves the cell, and the hole's periodic images are removed by this study's own solution of Komsa and Pasquarello's model, with the layers' calculated optical permittivities. That leaves a lone hole at its nearest interface, with the thick layer on each side going on for ever, and with any layer of under 8.5 Å between them as it is. No layer has free carriers. Each binding energy is calculated as a difference from the same line in a gas. A shift uses no measured value. The valence edge of amorphous InGa₃Zn₂O₈ is its bulk's, at the layer's middle in the clean stack, in each functional's own bands, and a crystal's includes spin–orbit coupling. Its distance from this cell's last filled level is our DFT code's, with r²SCAN's for PBEsol. A measurement from the Fermi level is higher by that level's height over the edge. Against measurements, this study's HSE06 values (r²SCAN's at metals) were off on average by 0.32 eV (28.4%) in 55 shifts of atoms at interfaces or defects (with the right sign in 50 of the 51 of 0.3 eV or more), 0.33 eV (12.1%) in 16 shifts between layers (with the right sign in 16 of the 16 of 0.3 eV or more) and 0.42 eV (42% of a typical shift of 1 eV) in 38 lines counted from another element's or from a metal's Fermi level. Our marks are 25% with nine right signs in ten for each of the first two groups, and 0.5 eV for the third. By those, the first misses. Without GeO₂'s values, whose miss led us to change Ge's PAW file, the first group was 0.29 eV (26.6%) off, and the first misses. 49 more measured values have no calculated one. A measured peak's assignment to a bonding is itself often inferred, and some were measured on another shell, as Ga's and Ge's 3d. Of the shifts in the first two groups, Ga's 6 were 0.39 eV (55%) off, too small. As a test of the frozen core, HSE06's shifts between gas molecules were set against all-electron ΔSCF in PySCF: Ga 2p was, on average over 2 shifts, 0.08 eV (5%) too large. Each value is a layer's mean, in one small model, and atoms of one bonding differ by a few tenths of an eV in a glass. The core is frozen but for the hole."}, {"for": ["50% (amorphous InGaZnO₄, in a stack of amorphous Al₂O₃ on amorphous InGaZnO₄)"], "about": "XPS binding energies by ΔSCF in VASP 6.6.1, with plane waves to 420 eV and PAW potentials, in the screened hybrid HSE06, the meta-GGA r²SCAN and the GGA PBEsol, each self-consistent. A binding energy is the total energy with one core electron taken from one atom, less the ground state's, with the atoms held. The valence electrons relax about the hole. The hole is spherical and has no spin, and the other core electrons are frozen, so there are no multiplets, spin–orbit splittings, satellites or widths. The structures were relaxed beforehand in our DFT code's HSE06. The runs have the one k-point (¼, ¼, ¼). The electron leaves the cell, and the hole's periodic images are removed by this study's own solution of Komsa and Pasquarello's model, with the layers' calculated optical permittivities. That leaves a lone hole at its nearest interface, with the thick layer on each side going on for ever, and with any layer of under 8.5 Å between them as it is. No layer has free carriers. Each binding energy is calculated as a difference from the same line in a gas. A shift uses no measured value. The valence edge of amorphous InGaZnO₄ is its bulk's, at the layer's middle in the clean stack, in each functional's own bands, and a crystal's includes spin–orbit coupling. Its distance from this cell's last filled level is our DFT code's, with r²SCAN's for PBEsol. A measurement from the Fermi level is higher by that level's height over the edge. Against measurements, this study's HSE06 values (r²SCAN's at metals) were off on average by 0.32 eV (28.4%) in 55 shifts of atoms at interfaces or defects (with the right sign in 50 of the 51 of 0.3 eV or more), 0.33 eV (12.1%) in 16 shifts between layers (with the right sign in 16 of the 16 of 0.3 eV or more) and 0.42 eV (42% of a typical shift of 1 eV) in 38 lines counted from another element's or from a metal's Fermi level. Our marks are 25% with nine right signs in ten for each of the first two groups, and 0.5 eV for the third. By those, the first misses. Without GeO₂'s values, whose miss led us to change Ge's PAW file, the first group was 0.29 eV (26.6%) off, and the first misses. 49 more measured values have no calculated one. A measured peak's assignment to a bonding is itself often inferred, and some were measured on another shell, as Ga's and Ge's 3d. Of the shifts in the first two groups, Ga's 6 were 0.39 eV (55%) off, too small. As a test of the frozen core, HSE06's shifts between gas molecules were set against all-electron ΔSCF in PySCF: Ga 2p was, on average over 2 shifts, 0.08 eV (5%) too large. Each value is a layer's mean, in one small model, and atoms of one bonding differ by a few tenths of an eV in a glass. The core is frozen but for the hole."}, {"for": ["75% (amorphous In₃GaZn₂O₈, in a stack of amorphous Al₂O₃ on amorphous In₃GaZn₂O₈)"], "about": "XPS binding energies by ΔSCF in VASP 6.6.1, with plane waves to 420 eV and PAW potentials, in the screened hybrid HSE06, the meta-GGA r²SCAN and the GGA PBEsol, each self-consistent. A binding energy is the total energy with one core electron taken from one atom, less the ground state's, with the atoms held. The valence electrons relax about the hole. The hole is spherical and has no spin, and the other core electrons are frozen, so there are no multiplets, spin–orbit splittings, satellites or widths. The structures were relaxed beforehand in our DFT code's HSE06. The runs have the one k-point (¼, ¼, ¼). The electron leaves the cell, and the hole's periodic images are removed by this study's own solution of Komsa and Pasquarello's model, with the layers' calculated optical permittivities. That leaves a lone hole at its nearest interface, with the thick layer on each side going on for ever, and with any layer of under 8.5 Å between them as it is. No layer has free carriers. Each binding energy is calculated as a difference from the same line in a gas. A shift uses no measured value. The valence edge of amorphous In₃GaZn₂O₈ is its bulk's, at the layer's middle in the clean stack, in each functional's own bands, and a crystal's includes spin–orbit coupling. Its distance from this cell's last filled level is our DFT code's, with r²SCAN's for PBEsol. A measurement from the Fermi level is higher by that level's height over the edge. Against measurements, this study's HSE06 values (r²SCAN's at metals) were off on average by 0.32 eV (28.4%) in 55 shifts of atoms at interfaces or defects (with the right sign in 50 of the 51 of 0.3 eV or more), 0.33 eV (12.1%) in 16 shifts between layers (with the right sign in 16 of the 16 of 0.3 eV or more) and 0.42 eV (42% of a typical shift of 1 eV) in 38 lines counted from another element's or from a metal's Fermi level. Our marks are 25% with nine right signs in ten for each of the first two groups, and 0.5 eV for the third. By those, the first misses. Without GeO₂'s values, whose miss led us to change Ge's PAW file, the first group was 0.29 eV (26.6%) off, and the first misses. 49 more measured values have no calculated one. A measured peak's assignment to a bonding is itself often inferred, and some were measured on another shell, as Ga's and Ge's 3d. Of the shifts in the first two groups, Ga's 6 were 0.39 eV (55%) off, too small. As a test of the frozen core, HSE06's shifts between gas molecules were set against all-electron ΔSCF in PySCF: Ga 2p was, on average over 2 shifts, 0.08 eV (5%) too large. Each value is a layer's mean, in one small model, and atoms of one bonding differ by a few tenths of an eV in a glass. The core is frozen but for the hole."}], "members": [{"member": "25% (amorphous InGa₃Zn₂O₈, in a stack of amorphous Al₂O₃ on amorphous InGa₃Zn₂O₈)", "HSE06": -11.05, "r²SCAN": -10.27, "PBEsol": -10.0}, {"member": "50% (amorphous InGaZnO₄, in a stack of amorphous Al₂O₃ on amorphous InGaZnO₄)", "note": "In our DFT code's HSE06 its barrier for holes from amorphous InGaZnO₄ into amorphous Al₂O₃, as a mean over its interfaces, is 1.21 eV (127%) under one laboratory's measurement, and has the opposite sign, so which side's band edge is the higher is probably wrong here.", "HSE06": -11.14, "r²SCAN": -10.37, "PBEsol": -10.1}, {"member": "75% (amorphous In₃GaZn₂O₈, in a stack of amorphous Al₂O₃ on amorphous In₃GaZn₂O₈)", "HSE06": -10.93, "r²SCAN": -10.17, "PBEsol": -9.94}], "agreement": {"margin": 0.1, "all methods": {"on_each_member's_sign": {"agree": 3, "disagree": 0}, "on_each_pair's_order": {"agree": 1, "disagree": 0, "too_close_to_tell": 2}}, "r²SCAN against HSE06": {"on_each_member's_sign": {"agree": 3, "disagree": 0}, "on_each_pair's_order": {"agree": 1, "disagree": 0, "too_close_to_tell": 2}, "mean_difference": 0.77, "mean_absolute_difference_as_percent_of_the_mean_size": 7.0, "mean_absolute_difference_in_changes_between_members_as_percent_of_their_mean_size": 9.5}, "PBEsol against HSE06": {"on_each_member's_sign": {"agree": 3, "disagree": 0}, "on_each_pair's_order": {"agree": 1, "disagree": 0, "too_close_to_tell": 2}, "mean_difference": 1.03, "mean_absolute_difference_as_percent_of_the_mean_size": 9.3, "mean_absolute_difference_in_changes_between_members_as_percent_of_their_mean_size": 28.6}}}, {"quantity": "the mean In 3d binding energy from the valence edge of the first layer, less that of gaseous InCl₃ from the vacuum, in eV, in layer 1", "methods_and_checks": [{"for": ["25% (amorphous InGa₃Zn₂O₈, in a stack of amorphous Al₂O₃ on amorphous InGa₃Zn₂O₈)"], "about": "XPS binding energies by ΔSCF in VASP 6.6.1, with plane waves to 420 eV and PAW potentials, in the screened hybrid HSE06, the meta-GGA r²SCAN and the GGA PBEsol, each self-consistent. A binding energy is the total energy with one core electron taken from one atom, less the ground state's, with the atoms held. The valence electrons relax about the hole. The hole is spherical and has no spin, and the other core electrons are frozen, so there are no multiplets, spin–orbit splittings, satellites or widths. The structures were relaxed beforehand in our DFT code's HSE06. The runs have the one k-point (¼, ¼, ¼). The electron leaves the cell, and the hole's periodic images are removed by this study's own solution of Komsa and Pasquarello's model, with the layers' calculated optical permittivities. That leaves a lone hole at its nearest interface, with the thick layer on each side going on for ever, and with any layer of under 8.5 Å between them as it is. No layer has free carriers. Each binding energy is calculated as a difference from the same line in a gas. A shift uses no measured value. The valence edge of amorphous InGa₃Zn₂O₈ is its bulk's, at the layer's middle in the clean stack, in each functional's own bands, and a crystal's includes spin–orbit coupling. Its distance from this cell's last filled level is our DFT code's, with r²SCAN's for PBEsol. A measurement from the Fermi level is higher by that level's height over the edge. Against measurements, this study's HSE06 values (r²SCAN's at metals) were off on average by 0.32 eV (28.4%) in 55 shifts of atoms at interfaces or defects (with the right sign in 50 of the 51 of 0.3 eV or more), 0.33 eV (12.1%) in 16 shifts between layers (with the right sign in 16 of the 16 of 0.3 eV or more) and 0.42 eV (42% of a typical shift of 1 eV) in 38 lines counted from another element's or from a metal's Fermi level. Our marks are 25% with nine right signs in ten for each of the first two groups, and 0.5 eV for the third. By those, the first misses. Without GeO₂'s values, whose miss led us to change Ge's PAW file, the first group was 0.29 eV (26.6%) off, and the first misses. 49 more measured values have no calculated one. A measured peak's assignment to a bonding is itself often inferred, and some were measured on another shell, as Ga's and Ge's 3d. Of the shifts in the first two groups, In's 2 were 0.20 eV (41%) off, too small. As a test of the frozen core, HSE06's shifts between gas molecules were set against all-electron ΔSCF in PySCF: In 3d was, in one shift, within 0.01 eV (1%). Each value is a layer's mean, in one small model, and atoms of one bonding differ by a few tenths of an eV in a glass. The core is frozen but for the hole."}, {"for": ["50% (amorphous InGaZnO₄, in a stack of amorphous Al₂O₃ on amorphous InGaZnO₄)"], "about": "XPS binding energies by ΔSCF in VASP 6.6.1, with plane waves to 420 eV and PAW potentials, in the screened hybrid HSE06, the meta-GGA r²SCAN and the GGA PBEsol, each self-consistent. A binding energy is the total energy with one core electron taken from one atom, less the ground state's, with the atoms held. The valence electrons relax about the hole. The hole is spherical and has no spin, and the other core electrons are frozen, so there are no multiplets, spin–orbit splittings, satellites or widths. The structures were relaxed beforehand in our DFT code's HSE06. The runs have the one k-point (¼, ¼, ¼). The electron leaves the cell, and the hole's periodic images are removed by this study's own solution of Komsa and Pasquarello's model, with the layers' calculated optical permittivities. That leaves a lone hole at its nearest interface, with the thick layer on each side going on for ever, and with any layer of under 8.5 Å between them as it is. No layer has free carriers. Each binding energy is calculated as a difference from the same line in a gas. A shift uses no measured value. The valence edge of amorphous InGaZnO₄ is its bulk's, at the layer's middle in the clean stack, in each functional's own bands, and a crystal's includes spin–orbit coupling. Its distance from this cell's last filled level is our DFT code's, with r²SCAN's for PBEsol. A measurement from the Fermi level is higher by that level's height over the edge. Against measurements, this study's HSE06 values (r²SCAN's at metals) were off on average by 0.32 eV (28.4%) in 55 shifts of atoms at interfaces or defects (with the right sign in 50 of the 51 of 0.3 eV or more), 0.33 eV (12.1%) in 16 shifts between layers (with the right sign in 16 of the 16 of 0.3 eV or more) and 0.42 eV (42% of a typical shift of 1 eV) in 38 lines counted from another element's or from a metal's Fermi level. Our marks are 25% with nine right signs in ten for each of the first two groups, and 0.5 eV for the third. By those, the first misses. Without GeO₂'s values, whose miss led us to change Ge's PAW file, the first group was 0.29 eV (26.6%) off, and the first misses. 49 more measured values have no calculated one. A measured peak's assignment to a bonding is itself often inferred, and some were measured on another shell, as Ga's and Ge's 3d. Of the shifts in the first two groups, In's 2 were 0.20 eV (41%) off, too small. As a test of the frozen core, HSE06's shifts between gas molecules were set against all-electron ΔSCF in PySCF: In 3d was, in one shift, within 0.01 eV (1%). Each value is a layer's mean, in one small model, and atoms of one bonding differ by a few tenths of an eV in a glass. The core is frozen but for the hole."}, {"for": ["75% (amorphous In₃GaZn₂O₈, in a stack of amorphous Al₂O₃ on amorphous In₃GaZn₂O₈)"], "about": "XPS binding energies by ΔSCF in VASP 6.6.1, with plane waves to 420 eV and PAW potentials, in the screened hybrid HSE06, the meta-GGA r²SCAN and the GGA PBEsol, each self-consistent. A binding energy is the total energy with one core electron taken from one atom, less the ground state's, with the atoms held. The valence electrons relax about the hole. The hole is spherical and has no spin, and the other core electrons are frozen, so there are no multiplets, spin–orbit splittings, satellites or widths. The structures were relaxed beforehand in our DFT code's HSE06. The runs have the one k-point (¼, ¼, ¼). The electron leaves the cell, and the hole's periodic images are removed by this study's own solution of Komsa and Pasquarello's model, with the layers' calculated optical permittivities. That leaves a lone hole at its nearest interface, with the thick layer on each side going on for ever, and with any layer of under 8.5 Å between them as it is. No layer has free carriers. Each binding energy is calculated as a difference from the same line in a gas. A shift uses no measured value. The valence edge of amorphous In₃GaZn₂O₈ is its bulk's, at the layer's middle in the clean stack, in each functional's own bands, and a crystal's includes spin–orbit coupling. Its distance from this cell's last filled level is our DFT code's, with r²SCAN's for PBEsol. A measurement from the Fermi level is higher by that level's height over the edge. Against measurements, this study's HSE06 values (r²SCAN's at metals) were off on average by 0.32 eV (28.4%) in 55 shifts of atoms at interfaces or defects (with the right sign in 50 of the 51 of 0.3 eV or more), 0.33 eV (12.1%) in 16 shifts between layers (with the right sign in 16 of the 16 of 0.3 eV or more) and 0.42 eV (42% of a typical shift of 1 eV) in 38 lines counted from another element's or from a metal's Fermi level. Our marks are 25% with nine right signs in ten for each of the first two groups, and 0.5 eV for the third. By those, the first misses. Without GeO₂'s values, whose miss led us to change Ge's PAW file, the first group was 0.29 eV (26.6%) off, and the first misses. 49 more measured values have no calculated one. A measured peak's assignment to a bonding is itself often inferred, and some were measured on another shell, as Ga's and Ge's 3d. Of the shifts in the first two groups, In's 2 were 0.20 eV (41%) off, too small. As a test of the frozen core, HSE06's shifts between gas molecules were set against all-electron ΔSCF in PySCF: In 3d was, in one shift, within 0.01 eV (1%). Each value is a layer's mean, in one small model, and atoms of one bonding differ by a few tenths of an eV in a glass. The core is frozen but for the hole."}], "members": [{"member": "25% (amorphous InGa₃Zn₂O₈, in a stack of amorphous Al₂O₃ on amorphous InGa₃Zn₂O₈)", "HSE06": -11.11, "r²SCAN": -10.33, "PBEsol": -10.08}, {"member": "50% (amorphous InGaZnO₄, in a stack of amorphous Al₂O₃ on amorphous InGaZnO₄)", "note": "In our DFT code's HSE06 its barrier for holes from amorphous InGaZnO₄ into amorphous Al₂O₃, as a mean over its interfaces, is 1.21 eV (127%) under one laboratory's measurement, and has the opposite sign, so which side's band edge is the higher is probably wrong here.", "HSE06": -11.09, "r²SCAN": -10.32, "PBEsol": -10.08}, {"member": "75% (amorphous In₃GaZn₂O₈, in a stack of amorphous Al₂O₃ on amorphous In₃GaZn₂O₈)", "HSE06": -11.09, "r²SCAN": -10.31, "PBEsol": -10.1}], "agreement": {"margin": 0.1, "all methods": {"on_each_member's_sign": {"agree": 3, "disagree": 0}, "on_each_pair's_order": {"agree": 0, "disagree": 0, "too_close_to_tell": 3}}, "r²SCAN against HSE06": {"on_each_member's_sign": {"agree": 3, "disagree": 0}, "on_each_pair's_order": {"agree": 0, "disagree": 0, "too_close_to_tell": 3}, "mean_difference": 0.777, "mean_absolute_difference_as_percent_of_the_mean_size": 7.0, "mean_absolute_difference_in_changes_between_members_as_percent_of_their_mean_size": null}, "PBEsol against HSE06": {"on_each_member's_sign": {"agree": 3, "disagree": 0}, "on_each_pair's_order": {"agree": 0, "disagree": 0, "too_close_to_tell": 3}, "mean_difference": 1.01, "mean_absolute_difference_as_percent_of_the_mean_size": 9.1, "mean_absolute_difference_in_changes_between_members_as_percent_of_their_mean_size": null}}}, {"quantity": "the mean O 1s binding energy from the valence edge of the first layer, in eV, in layer 1", "methods_and_checks": [{"for": ["25% (amorphous InGa₃Zn₂O₈, in a stack of amorphous Al₂O₃ on amorphous InGa₃Zn₂O₈)"], "about": "XPS binding energies by ΔSCF in VASP 6.6.1, with plane waves to 420 eV and PAW potentials, in the screened hybrid HSE06, the meta-GGA r²SCAN and the GGA PBEsol, each self-consistent. A binding energy is the total energy with one core electron taken from one atom, less the ground state's, with the atoms held. The valence electrons relax about the hole. The hole is spherical and has no spin, and the other core electrons are frozen, so there are no multiplets, spin–orbit splittings, satellites or widths. The structures were relaxed beforehand in our DFT code's HSE06. The runs have the one k-point (¼, ¼, ¼). The electron leaves the cell, and the hole's periodic images are removed by this study's own solution of Komsa and Pasquarello's model, with the layers' calculated optical permittivities. That leaves a lone hole at its nearest interface, with the thick layer on each side going on for ever, and with any layer of under 8.5 Å between them as it is. No layer has free carriers. Each binding energy is calculated as a difference from the same line in a gas, and put on an absolute scale by the measured O 1s at 539.9 eV in H₂O (as given in Huang, J. Chem. Theory Comput., 20, 7990, 2024). A shift uses no measured value. The valence edge of amorphous InGa₃Zn₂O₈ is its bulk's, at the layer's middle in the clean stack, in each functional's own bands, and a crystal's includes spin–orbit coupling. Its distance from this cell's last filled level is our DFT code's, with r²SCAN's for PBEsol. A measurement from the Fermi level is higher by that level's height over the edge. Against measurements, this study's HSE06 values (r²SCAN's at metals) were off on average by 0.32 eV (28.4%) in 55 shifts of atoms at interfaces or defects (with the right sign in 50 of the 51 of 0.3 eV or more), 0.33 eV (12.1%) in 16 shifts between layers (with the right sign in 16 of the 16 of 0.3 eV or more) and 0.42 eV (42% of a typical shift of 1 eV) in 38 lines counted from another element's or from a metal's Fermi level. Our marks are 25% with nine right signs in ten for each of the first two groups, and 0.5 eV for the third. By those, the first misses. Without GeO₂'s values, whose miss led us to change Ge's PAW file, the first group was 0.29 eV (26.6%) off, and the first misses. 49 more measured values have no calculated one. A measured peak's assignment to a bonding is itself often inferred, and some were measured on another shell, as Ga's and Ge's 3d. Of the shifts in the first two groups, O's 12 were 0.50 eV (32.1%) off. As a test of the frozen core, HSE06's shifts between gas molecules were set against all-electron ΔSCF in PySCF: O 1s was, on average over 15 shifts, 0.02 eV (1%) off. Each value is a layer's mean, in one small model, and atoms of one bonding differ by a few tenths of an eV in a glass. The core is frozen but for the hole."}, {"for": ["50% (amorphous InGaZnO₄, in a stack of amorphous Al₂O₃ on amorphous InGaZnO₄)"], "about": "XPS binding energies by ΔSCF in VASP 6.6.1, with plane waves to 420 eV and PAW potentials, in the screened hybrid HSE06, the meta-GGA r²SCAN and the GGA PBEsol, each self-consistent. A binding energy is the total energy with one core electron taken from one atom, less the ground state's, with the atoms held. The valence electrons relax about the hole. The hole is spherical and has no spin, and the other core electrons are frozen, so there are no multiplets, spin–orbit splittings, satellites or widths. The structures were relaxed beforehand in our DFT code's HSE06. The runs have the one k-point (¼, ¼, ¼). The electron leaves the cell, and the hole's periodic images are removed by this study's own solution of Komsa and Pasquarello's model, with the layers' calculated optical permittivities. That leaves a lone hole at its nearest interface, with the thick layer on each side going on for ever, and with any layer of under 8.5 Å between them as it is. No layer has free carriers. Each binding energy is calculated as a difference from the same line in a gas, and put on an absolute scale by the measured O 1s at 539.9 eV in H₂O (as given in Huang, J. Chem. Theory Comput., 20, 7990, 2024). A shift uses no measured value. The valence edge of amorphous InGaZnO₄ is its bulk's, at the layer's middle in the clean stack, in each functional's own bands, and a crystal's includes spin–orbit coupling. Its distance from this cell's last filled level is our DFT code's, with r²SCAN's for PBEsol. A measurement from the Fermi level is higher by that level's height over the edge. Against measurements, this study's HSE06 values (r²SCAN's at metals) were off on average by 0.32 eV (28.4%) in 55 shifts of atoms at interfaces or defects (with the right sign in 50 of the 51 of 0.3 eV or more), 0.33 eV (12.1%) in 16 shifts between layers (with the right sign in 16 of the 16 of 0.3 eV or more) and 0.42 eV (42% of a typical shift of 1 eV) in 38 lines counted from another element's or from a metal's Fermi level. Our marks are 25% with nine right signs in ten for each of the first two groups, and 0.5 eV for the third. By those, the first misses. Without GeO₂'s values, whose miss led us to change Ge's PAW file, the first group was 0.29 eV (26.6%) off, and the first misses. 49 more measured values have no calculated one. A measured peak's assignment to a bonding is itself often inferred, and some were measured on another shell, as Ga's and Ge's 3d. Of the shifts in the first two groups, O's 12 were 0.50 eV (32.1%) off. As a test of the frozen core, HSE06's shifts between gas molecules were set against all-electron ΔSCF in PySCF: O 1s was, on average over 15 shifts, 0.02 eV (1%) off. Each value is a layer's mean, in one small model, and atoms of one bonding differ by a few tenths of an eV in a glass. The core is frozen but for the hole."}, {"for": ["75% (amorphous In₃GaZn₂O₈, in a stack of amorphous Al₂O₃ on amorphous In₃GaZn₂O₈)"], "about": "XPS binding energies by ΔSCF in VASP 6.6.1, with plane waves to 420 eV and PAW potentials, in the screened hybrid HSE06, the meta-GGA r²SCAN and the GGA PBEsol, each self-consistent. A binding energy is the total energy with one core electron taken from one atom, less the ground state's, with the atoms held. The valence electrons relax about the hole. The hole is spherical and has no spin, and the other core electrons are frozen, so there are no multiplets, spin–orbit splittings, satellites or widths. The structures were relaxed beforehand in our DFT code's HSE06. The runs have the one k-point (¼, ¼, ¼). The electron leaves the cell, and the hole's periodic images are removed by this study's own solution of Komsa and Pasquarello's model, with the layers' calculated optical permittivities. That leaves a lone hole at its nearest interface, with the thick layer on each side going on for ever, and with any layer of under 8.5 Å between them as it is. No layer has free carriers. Each binding energy is calculated as a difference from the same line in a gas, and put on an absolute scale by the measured O 1s at 539.9 eV in H₂O (as given in Huang, J. Chem. Theory Comput., 20, 7990, 2024). A shift uses no measured value. The valence edge of amorphous In₃GaZn₂O₈ is its bulk's, at the layer's middle in the clean stack, in each functional's own bands, and a crystal's includes spin–orbit coupling. Its distance from this cell's last filled level is our DFT code's, with r²SCAN's for PBEsol. A measurement from the Fermi level is higher by that level's height over the edge. Against measurements, this study's HSE06 values (r²SCAN's at metals) were off on average by 0.32 eV (28.4%) in 55 shifts of atoms at interfaces or defects (with the right sign in 50 of the 51 of 0.3 eV or more), 0.33 eV (12.1%) in 16 shifts between layers (with the right sign in 16 of the 16 of 0.3 eV or more) and 0.42 eV (42% of a typical shift of 1 eV) in 38 lines counted from another element's or from a metal's Fermi level. Our marks are 25% with nine right signs in ten for each of the first two groups, and 0.5 eV for the third. By those, the first misses. Without GeO₂'s values, whose miss led us to change Ge's PAW file, the first group was 0.29 eV (26.6%) off, and the first misses. 49 more measured values have no calculated one. A measured peak's assignment to a bonding is itself often inferred, and some were measured on another shell, as Ga's and Ge's 3d. Of the shifts in the first two groups, O's 12 were 0.50 eV (32.1%) off. As a test of the frozen core, HSE06's shifts between gas molecules were set against all-electron ΔSCF in PySCF: O 1s was, on average over 15 shifts, 0.02 eV (1%) off. Each value is a layer's mean, in one small model, and atoms of one bonding differ by a few tenths of an eV in a glass. The core is frozen but for the hole."}], "members": [{"member": "25% (amorphous InGa₃Zn₂O₈, in a stack of amorphous Al₂O₃ on amorphous InGa₃Zn₂O₈)", "HSE06": 528.02, "r²SCAN": 528.86, "PBEsol": 529.22}, {"member": "50% (amorphous InGaZnO₄, in a stack of amorphous Al₂O₃ on amorphous InGaZnO₄)", "note": "In our DFT code's HSE06 its barrier for holes from amorphous InGaZnO₄ into amorphous Al₂O₃, as a mean over its interfaces, is 1.21 eV (127%) under one laboratory's measurement, and has the opposite sign, so which side's band edge is the higher is probably wrong here.", "HSE06": 527.74, "r²SCAN": 528.57, "PBEsol": 528.93}, {"member": "75% (amorphous In₃GaZn₂O₈, in a stack of amorphous Al₂O₃ on amorphous In₃GaZn₂O₈)", "HSE06": 527.79, "r²SCAN": 528.61, "PBEsol": 528.94}], "agreement": {"margin": 0.1, "all methods": {"on_each_member's_sign": {"agree": 3, "disagree": 0}, "on_each_pair's_order": {"agree": 2, "disagree": 0, "too_close_to_tell": 1}}, "r²SCAN against HSE06": {"on_each_member's_sign": {"agree": 3, "disagree": 0}, "on_each_pair's_order": {"agree": 2, "disagree": 0, "too_close_to_tell": 1}, "mean_difference": 0.83, "mean_absolute_difference_as_percent_of_the_mean_size": 0.2, "mean_absolute_difference_in_changes_between_members_as_percent_of_their_mean_size": 7.1}, "PBEsol against HSE06": {"on_each_member's_sign": {"agree": 3, "disagree": 0}, "on_each_pair's_order": {"agree": 2, "disagree": 0, "too_close_to_tell": 1}, "mean_difference": 1.18, "mean_absolute_difference_as_percent_of_the_mean_size": 0.2, "mean_absolute_difference_in_changes_between_members_as_percent_of_their_mean_size": 17.9}}}, {"quantity": "the mean Zn 2p₃/₂ binding energy from the valence edge of the first layer, in eV, in layer 1", "methods_and_checks": [{"for": ["25% (amorphous InGa₃Zn₂O₈, in a stack of amorphous Al₂O₃ on amorphous InGa₃Zn₂O₈)"], "about": "XPS binding energies by ΔSCF in VASP 6.6.1, with plane waves to 420 eV and PAW potentials, in the screened hybrid HSE06, the meta-GGA r²SCAN and the GGA PBEsol, each self-consistent. A binding energy is the total energy with one core electron taken from one atom, less the ground state's, with the atoms held. The valence electrons relax about the hole. The hole is spherical and has no spin, and the other core electrons are frozen, so there are no multiplets, spin–orbit splittings, satellites or widths. The structures were relaxed beforehand in our DFT code's HSE06. The runs have the one k-point (¼, ¼, ¼). The electron leaves the cell, and the hole's periodic images are removed by this study's own solution of Komsa and Pasquarello's model, with the layers' calculated optical permittivities. That leaves a lone hole at its nearest interface, with the thick layer on each side going on for ever, and with any layer of under 8.5 Å between them as it is. No layer has free carriers. Each binding energy is calculated as a difference from the same line in a gas, and put on an absolute scale by the measured Zn 2p₃/₂ at 1029.1 eV in Zn (as given in J. Chem. Phys., 68, 696, 1978). A shift uses no measured value. The valence edge of amorphous InGa₃Zn₂O₈ is its bulk's, at the layer's middle in the clean stack, in each functional's own bands, and a crystal's includes spin–orbit coupling. Its distance from this cell's last filled level is our DFT code's, with r²SCAN's for PBEsol. A measurement from the Fermi level is higher by that level's height over the edge. Against measurements, this study's HSE06 values (r²SCAN's at metals) were off on average by 0.32 eV (28.4%) in 55 shifts of atoms at interfaces or defects (with the right sign in 50 of the 51 of 0.3 eV or more), 0.33 eV (12.1%) in 16 shifts between layers (with the right sign in 16 of the 16 of 0.3 eV or more) and 0.42 eV (42% of a typical shift of 1 eV) in 38 lines counted from another element's or from a metal's Fermi level. Our marks are 25% with nine right signs in ten for each of the first two groups, and 0.5 eV for the third. By those, the first misses. Without GeO₂'s values, whose miss led us to change Ge's PAW file, the first group was 0.29 eV (26.6%) off, and the first misses. 49 more measured values have no calculated one. A measured peak's assignment to a bonding is itself often inferred, and some were measured on another shell, as Ga's and Ge's 3d. As a test of the frozen core, HSE06's shifts between gas molecules were set against all-electron ΔSCF in PySCF: Zn 2p was, on average over 2 shifts, 0.07 eV (5%) too small. Each value is a layer's mean, in one small model, and atoms of one bonding differ by a few tenths of an eV in a glass. The core is frozen but for the hole."}, {"for": ["50% (amorphous InGaZnO₄, in a stack of amorphous Al₂O₃ on amorphous InGaZnO₄)"], "about": "XPS binding energies by ΔSCF in VASP 6.6.1, with plane waves to 420 eV and PAW potentials, in the screened hybrid HSE06, the meta-GGA r²SCAN and the GGA PBEsol, each self-consistent. A binding energy is the total energy with one core electron taken from one atom, less the ground state's, with the atoms held. The valence electrons relax about the hole. The hole is spherical and has no spin, and the other core electrons are frozen, so there are no multiplets, spin–orbit splittings, satellites or widths. The structures were relaxed beforehand in our DFT code's HSE06. The runs have the one k-point (¼, ¼, ¼). The electron leaves the cell, and the hole's periodic images are removed by this study's own solution of Komsa and Pasquarello's model, with the layers' calculated optical permittivities. That leaves a lone hole at its nearest interface, with the thick layer on each side going on for ever, and with any layer of under 8.5 Å between them as it is. No layer has free carriers. Each binding energy is calculated as a difference from the same line in a gas, and put on an absolute scale by the measured Zn 2p₃/₂ at 1029.1 eV in Zn (as given in J. Chem. Phys., 68, 696, 1978). A shift uses no measured value. The valence edge of amorphous InGaZnO₄ is its bulk's, at the layer's middle in the clean stack, in each functional's own bands, and a crystal's includes spin–orbit coupling. Its distance from this cell's last filled level is our DFT code's, with r²SCAN's for PBEsol. A measurement from the Fermi level is higher by that level's height over the edge. Against measurements, this study's HSE06 values (r²SCAN's at metals) were off on average by 0.32 eV (28.4%) in 55 shifts of atoms at interfaces or defects (with the right sign in 50 of the 51 of 0.3 eV or more), 0.33 eV (12.1%) in 16 shifts between layers (with the right sign in 16 of the 16 of 0.3 eV or more) and 0.42 eV (42% of a typical shift of 1 eV) in 38 lines counted from another element's or from a metal's Fermi level. Our marks are 25% with nine right signs in ten for each of the first two groups, and 0.5 eV for the third. By those, the first misses. Without GeO₂'s values, whose miss led us to change Ge's PAW file, the first group was 0.29 eV (26.6%) off, and the first misses. 49 more measured values have no calculated one. A measured peak's assignment to a bonding is itself often inferred, and some were measured on another shell, as Ga's and Ge's 3d. As a test of the frozen core, HSE06's shifts between gas molecules were set against all-electron ΔSCF in PySCF: Zn 2p was, on average over 2 shifts, 0.07 eV (5%) too small. Each value is a layer's mean, in one small model, and atoms of one bonding differ by a few tenths of an eV in a glass. The core is frozen but for the hole."}, {"for": ["75% (amorphous In₃GaZn₂O₈, in a stack of amorphous Al₂O₃ on amorphous In₃GaZn₂O₈)"], "about": "XPS binding energies by ΔSCF in VASP 6.6.1, with plane waves to 420 eV and PAW potentials, in the screened hybrid HSE06, the meta-GGA r²SCAN and the GGA PBEsol, each self-consistent. A binding energy is the total energy with one core electron taken from one atom, less the ground state's, with the atoms held. The valence electrons relax about the hole. The hole is spherical and has no spin, and the other core electrons are frozen, so there are no multiplets, spin–orbit splittings, satellites or widths. The structures were relaxed beforehand in our DFT code's HSE06. The runs have the one k-point (¼, ¼, ¼). The electron leaves the cell, and the hole's periodic images are removed by this study's own solution of Komsa and Pasquarello's model, with the layers' calculated optical permittivities. That leaves a lone hole at its nearest interface, with the thick layer on each side going on for ever, and with any layer of under 8.5 Å between them as it is. No layer has free carriers. Each binding energy is calculated as a difference from the same line in a gas, and put on an absolute scale by the measured Zn 2p₃/₂ at 1029.1 eV in Zn (as given in J. Chem. Phys., 68, 696, 1978). A shift uses no measured value. The valence edge of amorphous In₃GaZn₂O₈ is its bulk's, at the layer's middle in the clean stack, in each functional's own bands, and a crystal's includes spin–orbit coupling. Its distance from this cell's last filled level is our DFT code's, with r²SCAN's for PBEsol. A measurement from the Fermi level is higher by that level's height over the edge. Against measurements, this study's HSE06 values (r²SCAN's at metals) were off on average by 0.32 eV (28.4%) in 55 shifts of atoms at interfaces or defects (with the right sign in 50 of the 51 of 0.3 eV or more), 0.33 eV (12.1%) in 16 shifts between layers (with the right sign in 16 of the 16 of 0.3 eV or more) and 0.42 eV (42% of a typical shift of 1 eV) in 38 lines counted from another element's or from a metal's Fermi level. Our marks are 25% with nine right signs in ten for each of the first two groups, and 0.5 eV for the third. By those, the first misses. Without GeO₂'s values, whose miss led us to change Ge's PAW file, the first group was 0.29 eV (26.6%) off, and the first misses. 49 more measured values have no calculated one. A measured peak's assignment to a bonding is itself often inferred, and some were measured on another shell, as Ga's and Ge's 3d. As a test of the frozen core, HSE06's shifts between gas molecules were set against all-electron ΔSCF in PySCF: Zn 2p was, on average over 2 shifts, 0.07 eV (5%) too small. Each value is a layer's mean, in one small model, and atoms of one bonding differ by a few tenths of an eV in a glass. The core is frozen but for the hole."}], "members": [{"member": "25% (amorphous InGa₃Zn₂O₈, in a stack of amorphous Al₂O₃ on amorphous InGa₃Zn₂O₈)", "HSE06": 1019.13, "r²SCAN": 1019.85, "PBEsol": 1019.98}, {"member": "50% (amorphous InGaZnO₄, in a stack of amorphous Al₂O₃ on amorphous InGaZnO₄)", "note": "In our DFT code's HSE06 its barrier for holes from amorphous InGaZnO₄ into amorphous Al₂O₃, as a mean over its interfaces, is 1.21 eV (127%) under one laboratory's measurement, and has the opposite sign, so which side's band edge is the higher is probably wrong here.", "HSE06": 1019.09, "r²SCAN": 1019.77, "PBEsol": 1019.91}, {"member": "75% (amorphous In₃GaZn₂O₈, in a stack of amorphous Al₂O₃ on amorphous In₃GaZn₂O₈)", "HSE06": 1019.12, "r²SCAN": 1019.8, "PBEsol": 1019.92}], "agreement": {"margin": 0.1, "all methods": {"on_each_member's_sign": {"agree": 3, "disagree": 0}, "on_each_pair's_order": {"agree": 0, "disagree": 0, "too_close_to_tell": 3}}, "r²SCAN against HSE06": {"on_each_member's_sign": {"agree": 3, "disagree": 0}, "on_each_pair's_order": {"agree": 0, "disagree": 0, "too_close_to_tell": 3}, "mean_difference": 0.693, "mean_absolute_difference_as_percent_of_the_mean_size": 0.1, "mean_absolute_difference_in_changes_between_members_as_percent_of_their_mean_size": null}, "PBEsol against HSE06": {"on_each_member's_sign": {"agree": 3, "disagree": 0}, "on_each_pair's_order": {"agree": 0, "disagree": 0, "too_close_to_tell": 3}, "mean_difference": 0.823, "mean_absolute_difference_as_percent_of_the_mean_size": 0.1, "mean_absolute_difference_in_changes_between_members_as_percent_of_their_mean_size": null}}}]}